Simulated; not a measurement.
{"formula": "Fe7Co", "space_group": "P4/mmm", "property": "surface energy and work function", "of": {"face": "(1 0 1)", "termination": "half a plane of Fe, with 2 Fe at 0.82 Å and FeCo at 1.65 Å beneath it as cut"}, "method": {"name": "r²SCAN on a slab", "program": "dft", "known_error": "In our r²SCAN tests on four faces of Fe and Ni, work functions were 0.25 to 1.0 eV too low, and Fe's mean surface energy matched measurement; other magnets' are untested."}, "notes": ["The slab was started in the crystal's magnetic order, and no other was tried at the face.", "The surface stress is rough: in our test on one face of a metal, it went from 0.8 to 1.9 N/m with the mesh and the thickness.", "The moments are sizes, for each element's outermost atoms, however deep those lie. Each is within a sphere whose radius is about 0.4 of its atom's shortest bond, so a change in that bond at the face changes the value by that alone.", "The cut leaves half of one plane on each side, and a face that ends in a whole plane can have very different values.", "The cut breaks 67.5 Fe–Fe (2.45 to 2.92 Å) and 17.8 Fe–Co (2.45 to 2.87 Å) bonds per nm², for the two new faces together.", "The slab is bare and stoichiometric. A learned potential (PET-OMat) chose its cut and starting positions, from which r²SCAN relaxed it. A reconstruction may have been missed, and no other thickness was tried.", "The remaining notes are on the crystal's structure and ground state.", "r²SCAN puts the magnetic metals Cr, Fe and Co too low in energy beside many of their compounds, so one that has been made can seem unstable, most of all where that element is among its competing phases.", "r²SCAN can give a metal moments that are too large, or that the real one lacks, and can choose the wrong order."], "structure": {"cell": {"a": 4.017, "c": 5.747}, "sites": [["Fe", "1a", 0, 0, 0], ["Fe", "1b", 0, 0, 0.5], ["Fe", "1c", 0.5, 0.5, 0], ["Fe", "4i", 0, 0.5, 0.2544], ["Co", "1d", 0.5, 0.5, 0.5]], "relaxed_in": "r²SCAN", "starting_structure": "a calculated one from the Alexandria database", "slab": {"atoms": 64, "thickness_A": 13.2, "surface_cell": {"a": 7.01, "b": 8.03, "gamma": 90.0}}}, "values": {"surface_energy_J_per_m2": 2.75, "work_function_eV": 3.92, "tensile_surface_stress_averaged_over_directions_N_per_m": 1.5, "outer_atoms_move_out_from_slab_middle_A": {"Fe": -0.2}, "moment_within_spheres_of_topmost_atoms_μB": {"Fe": 3.02, "Co": 1.9}, "their_moment_within_spheres_in_the_crystal_μB": {"Fe": 2.71, "Co": 1.93}}, "ground_state": {"method": "r²SCAN", "program": "dft", "energy_above_hull_meV_per_atom": 7, "magnetic_order": "ferromagnetic"}, "notes_on_the_results": {"notes": ["Another cut of this face gives 2.81 J/m², as the mean of its two sides.", "Another cut of this face gives 2.77 J/m², as the mean of its two sides."]}, "run_times": {"this_property": ["The learned potential PET-OMat, first guess at the structure, which DFT may not use (8 atoms): 8 s on 4 vCPUs (AMD EPYC).", "The learned potential PET-OMat, screening and relaxations of candidate slabs, 3 runs (at most 96 atoms): from 27 s (1 face) to 2.5 min (13 faces) on 16 vCPUs (AMD EPYC), summing to 3.7 min.", "r²SCAN relaxation in a fixed cell, 5 runs (spin-polarised, cell with vacuum): from 28 s (16 atoms, 81 k-points, 5 steps) to 8.0 min (64 atoms, 30 k-points, 5 steps) on 16 vCPUs (AMD EPYC), summing to 16 min.", "r²SCAN single point, 10 runs (spin-polarised): from 18 s (8 atoms, 2,352 k-points) to 6.7 min (64 atoms, 56 k-points, cell with vacuum) on 16 vCPUs (AMD EPYC), summing to 21 min.", "Together these used 11 vCPU-hours.", "These runs were for 5 cuts of its faces together."]}}